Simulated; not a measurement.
{"formula": "Co2Ni2Pt3", "space_group": "C2/m", "property": "Bader charges", "method": {"name": "r²SCAN, with Bader's analysis of the density", "program": "our DFT code", "known_error": "In our tests on over 100 crystals, our DFT code's and VASP's mean charges of an element differed by 0.01 e in the median, and by about 0.3 e at most, in perchlorates, where our DFT code's match a calculation with all the electrons."}, "notes": ["Sites are numbered by element in the order of the structure's list, and are given only where an element's atoms differ by 0.05 e or more.", "A Bader charge is not an oxidation state: in a salt it's usually smaller, and in an alloy it also counts how the atoms share the space.", "Our own script averages the atoms' charges, and gives any maximum of the density on a bond between two like atoms of a non-metal or metalloid to those atoms.", "Electrons between the atoms, as in an electride, count as an atom's unless the density has a maximum there.", "The values leave out spin–orbit coupling.", "The remaining notes are on the crystal's structure and ground state.", "r²SCAN puts the magnetic metals Cr, Fe and Co too low in energy beside many of their compounds, so one that has been made can seem unstable, most of all where that element is among its competing phases.", "r²SCAN can give a metal moments that are too large, or that the real one lacks, and can choose the wrong order."], "values": {"mean_charges_e": {"Co": 0.3, "Ni": 0.18, "Pt": -0.32}, "charges_of_unlike_sites_e": {"Pt1": -0.25, "Pt2": -0.36}, "mean_basin_volumes_Å3": {"Co": 10.3, "Ni": 10.3, "Pt": 16.3}}, "structure": {"cell": {"a": 9.136, "b": 2.749, "c": 7.159, "beta": 92.36}, "sites": [["Co", "4i", 0.1459, 0, 0.4626], ["Ni", "4i", 0.4589, 0, 0.3034], ["Pt", "2a", 0, 0, 0], ["Pt", "4i", 0.2676, 0, 0.8214]], "relaxed_in": "r²SCAN", "starting_structure": "a calculated one from the Alexandria database"}, "ground_state": {"method": "r²SCAN", "program": "our DFT code", "energy_above_hull_meV_per_atom": 90, "magnetic_order": "ferromagnetic"}, "run_times": {"this_property": ["Our DFT code, r²SCAN single point with Bader charges (7 atoms, 1,080 k-points, spin-polarised): 60 s on 16 vCPUs (AMD EPYC)."]}}